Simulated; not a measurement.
{"series": "Ions by the loss of Cl from MCl(OiPr), in the gas", "what_changes": "the central atom, M", "about": "These values are gathered from the members' own records, and the series may have further members that aren't given here. A pair of members is compared in the methods that have both. The methods disagree on it if two put it in opposite orders, each by more than any stated margin, and it's otherwise too close to tell if one is within that margin. Signs are counted likewise. A percentage is null where the mean size is within the margin. Agreement between methods doesn't show that they're right.", "quantities": [{"quantity": "the threshold at 0 K of dissociative attachment, with the electron on what is lost, in eV", "methods_and_checks": ["A threshold is the least energy that an electron has to bring for the parts at rest, with no barrier or resonance calculated, and a negative one means that the step gives out energy. Single points in PySCF, in a triple-zeta basis with diffuse functions (quadruple zeta for CCSD(T)), on ωB97X-D3(BJ) structures, with a shared spin–orbit shift and, unless the value is vertical, zero-point energy. A member may never have been made. Each ion has the lowest form that any start reached. Other isomers weren't searched for, and may lie lower. Thresholds of attachment aren't checked against measurements."], "members": [{"member": "e⁻ + MgCl(OiPr) → Mg(OiPr) + Cl⁻", "ωB97M-V": 1.28, "PBE0-D3(BJ)": 1.12, "r²SCAN-D4": 1.14, "B2GP-PLYP-D3(BJ)": 1.2, "CCSD(T)": 1.27}, {"member": "e⁻ + ZnCl(OiPr) → Zn(OiPr) + Cl⁻", "ωB97M-V": 0.92, "PBE0-D3(BJ)": 0.9, "r²SCAN-D4": 0.87, "B2GP-PLYP-D3(BJ)": 0.91, "CCSD(T)": 1.02}, {"member": "e⁻ + BCl(OiPr) → B(OiPr) + Cl⁻", "ωB97M-V": -0.55, "PBE0-D3(BJ)": -0.1, "r²SCAN-D4": -0.03, "B2GP-PLYP-D3(BJ)": -0.34, "CCSD(T)": -0.48}, {"member": "e⁻ + AlCl(OiPr) → Al(OiPr) + Cl⁻", "ωB97M-V": -0.77, "PBE0-D3(BJ)": -0.45, "r²SCAN-D4": -0.29, "B2GP-PLYP-D3(BJ)": -0.54, "CCSD(T)": -0.59}, {"member": "e⁻ + GaCl(OiPr) → Ga(OiPr) + Cl⁻", "ωB97M-V": -1.48, "PBE0-D3(BJ)": -1.27, "r²SCAN-D4": -1.18, "B2GP-PLYP-D3(BJ)": -1.37, "CCSD(T)": -1.43}, {"member": "e⁻ + InCl(OiPr) → In(OiPr) + Cl⁻", "ωB97M-V": -1.53, "PBE0-D3(BJ)": -1.39, "r²SCAN-D4": -1.29, "B2GP-PLYP-D3(BJ)": -1.56, "CCSD(T)": -1.57}, {"member": "e⁻ + SeCl(OiPr) → Se(OiPr) + Cl⁻", "ωB97M-V": -0.96, "PBE0-D3(BJ)": -0.85, "r²SCAN-D4": -0.89, "B2GP-PLYP-D3(BJ)": -0.96, "CCSD(T)": -0.91}, {"member": "e⁻ + TeCl(OiPr) → Te(OiPr) + Cl⁻", "ωB97M-V": -0.87, "PBE0-D3(BJ)": -0.76, "r²SCAN-D4": -0.82, "B2GP-PLYP-D3(BJ)": -0.84, "CCSD(T)": -0.8}], "agreement": {"margin": 0.05, "all methods": {"on_each_member's_sign": {"agree": 7, "disagree": 0, "too_close_to_tell": 1}, "on_each_pair's_order": {"agree": 27, "disagree": 0, "too_close_to_tell": 1}}, "PBE0-D3(BJ) against ωB97M-V": {"on_each_member's_sign": {"agree": 8, "disagree": 0}, "on_each_pair's_order": {"agree": 27, "disagree": 0, "too_close_to_tell": 1}, "mean_difference": 0.145, "mean_absolute_difference_as_percent_of_the_mean_size": 18.2, "mean_absolute_difference_in_changes_between_members_as_percent_of_their_mean_size": 19.1}, "r²SCAN-D4 against ωB97M-V": {"on_each_member's_sign": {"agree": 7, "disagree": 0, "too_close_to_tell": 1}, "on_each_pair's_order": {"agree": 27, "disagree": 0, "too_close_to_tell": 1}, "mean_difference": 0.184, "mean_absolute_difference_as_percent_of_the_mean_size": 22.1, "mean_absolute_difference_in_changes_between_members_as_percent_of_their_mean_size": 24.8}, "B2GP-PLYP-D3(BJ) against ωB97M-V": {"on_each_member's_sign": {"agree": 8, "disagree": 0}, "on_each_pair's_order": {"agree": 27, "disagree": 0, "too_close_to_tell": 1}, "mean_difference": 0.0575, "mean_absolute_difference_as_percent_of_the_mean_size": 8.4, "mean_absolute_difference_in_changes_between_members_as_percent_of_their_mean_size": 11.4}, "CCSD(T) against ωB97M-V": {"on_each_member's_sign": {"agree": 8, "disagree": 0}, "on_each_pair's_order": {"agree": 27, "disagree": 0, "too_close_to_tell": 1}, "mean_difference": 0.0587, "mean_absolute_difference_as_percent_of_the_mean_size": 6.8, "mean_absolute_difference_in_changes_between_members_as_percent_of_their_mean_size": 6.6}}}, {"quantity": "the threshold at 0 K of dissociative ionisation, in eV", "methods_and_checks": ["A threshold is the least energy that an electron has to bring for the parts at rest, with no barrier or resonance calculated, and a negative one means that the step gives out energy. Single points in PySCF, in a triple-zeta basis with diffuse functions (quadruple zeta for CCSD(T)), on ωB97X-D3(BJ) structures, with a shared spin–orbit shift and, unless the value is vertical, zero-point energy. A member may never have been made. Each ion has the lowest form that any start reached. Other isomers weren't searched for, and may lie lower. The check that follows covers only the members that are marked as within it. On 16 measured thresholds of dissociative ionisation (of halomethanes, three hydrides and three carbonyls), ωB97M-V is off by a mean of 0.25 eV (2.1%), which passes the limit of 3% that was set beforehand, as do its trends."], "members": [{"member": "e⁻ + MgCl(OiPr) → Mg(OiPr)⁺ (rearranged) + Cl + 2 e⁻", "note": "Mg(OiPr)⁺ has 1 new Mg–C contact at a bonding distance (2.31 Å). So this value isn't comparable with an intact ion's.", "ωB97M-V": 11.89, "PBE0-D3(BJ)": 11.82, "r²SCAN-D4": 11.85, "B2GP-PLYP-D3(BJ)": 11.88, "CCSD(T)": 11.91}, {"member": "e⁻ + ZnCl(OiPr) → Zn(OiPr)⁺ + Cl + 2 e⁻", "note": "In ωB97M-V the form found of Zn(OiPr)⁺ lies 1.31 eV above Zn and OiPr⁺ (rearranged), so it's at best metastable, and a loose complex of those would be lower.", "ωB97M-V": 12.57, "PBE0-D3(BJ)": 12.46, "r²SCAN-D4": 12.54, "B2GP-PLYP-D3(BJ)": 12.47, "CCSD(T)": 12.55}, {"member": "e⁻ + BCl(OiPr) → B(OiPr)⁺ + Cl + 2 e⁻", "ωB97M-V": 11.68, "PBE0-D3(BJ)": 11.82, "r²SCAN-D4": 11.78, "B2GP-PLYP-D3(BJ)": 11.58, "CCSD(T)": 11.69}, {"member": "e⁻ + AlCl(OiPr) → Al(OiPr)⁺ + Cl + 2 e⁻", "ωB97M-V": 11.48, "PBE0-D3(BJ)": 11.56, "r²SCAN-D4": 11.59, "B2GP-PLYP-D3(BJ)": 11.42, "CCSD(T)": 11.51}, {"member": "e⁻ + GaCl(OiPr) → Ga(OiPr)⁺ + Cl + 2 e⁻", "ωB97M-V": 10.95, "PBE0-D3(BJ)": 10.9, "r²SCAN-D4": 11.01, "B2GP-PLYP-D3(BJ)": 11.0, "CCSD(T)": 11.06}, {"member": "e⁻ + InCl(OiPr) → In(OiPr)⁺ + Cl + 2 e⁻", "ωB97M-V": 10.24, "PBE0-D3(BJ)": 10.19, "r²SCAN-D4": 10.39, "B2GP-PLYP-D3(BJ)": 10.22, "CCSD(T)": 10.29}, {"member": "e⁻ + SeCl(OiPr) → Se(OiPr)⁺ + Cl + 2 e⁻", "ωB97M-V": 11.02, "PBE0-D3(BJ)": 11.0, "r²SCAN-D4": 10.94, "B2GP-PLYP-D3(BJ)": 10.85, "CCSD(T)": 11.03}, {"member": "e⁻ + TeCl(OiPr) → Te(OiPr)⁺ + Cl + 2 e⁻", "ωB97M-V": 10.79, "PBE0-D3(BJ)": 10.75, "r²SCAN-D4": 10.68, "B2GP-PLYP-D3(BJ)": 10.63, "CCSD(T)": 10.77}], "agreement": {"margin": 0.05, "all methods": {"on_each_member's_sign": {"agree": 8, "disagree": 0}, "on_each_pair's_order": {"agree": 26, "disagree": 1, "too_close_to_tell": 1}}, "PBE0-D3(BJ) against ωB97M-V": {"on_each_member's_sign": {"agree": 8, "disagree": 0}, "on_each_pair's_order": {"agree": 27, "disagree": 0, "too_close_to_tell": 1}, "mean_difference": -0.015, "mean_absolute_difference_as_percent_of_the_mean_size": 0.6, "mean_absolute_difference_in_changes_between_members_as_percent_of_their_mean_size": 10.6}, "r²SCAN-D4 against ωB97M-V": {"on_each_member's_sign": {"agree": 8, "disagree": 0}, "on_each_pair's_order": {"agree": 27, "disagree": 1}, "mean_difference": 0.02, "mean_absolute_difference_as_percent_of_the_mean_size": 0.8, "mean_absolute_difference_in_changes_between_members_as_percent_of_their_mean_size": 13.4}, "B2GP-PLYP-D3(BJ) against ωB97M-V": {"on_each_member's_sign": {"agree": 8, "disagree": 0}, "on_each_pair's_order": {"agree": 27, "disagree": 1}, "mean_difference": -0.0712, "mean_absolute_difference_as_percent_of_the_mean_size": 0.7, "mean_absolute_difference_in_changes_between_members_as_percent_of_their_mean_size": 10.5}, "CCSD(T) against ωB97M-V": {"on_each_member's_sign": {"agree": 8, "disagree": 0}, "on_each_pair's_order": {"agree": 27, "disagree": 0, "too_close_to_tell": 1}, "mean_difference": 0.0237, "mean_absolute_difference_as_percent_of_the_mean_size": 0.3, "mean_absolute_difference_in_changes_between_members_as_percent_of_their_mean_size": 5.4}}}, {"quantity": "the threshold at 0 K of dissociative attachment, with the electron on what remains, in eV", "methods_and_checks": ["A threshold is the least energy that an electron has to bring for the parts at rest, with no barrier or resonance calculated, and a negative one means that the step gives out energy. Single points in PySCF, in a triple-zeta basis with diffuse functions (quadruple zeta for CCSD(T)), on ωB97X-D3(BJ) structures, with a shared spin–orbit shift and, unless the value is vertical, zero-point energy. A member may never have been made. Each ion has the lowest form that any start reached. Other isomers weren't searched for, and may lie lower. Thresholds of attachment aren't checked against measurements."], "members": [{"member": "e⁻ + MgCl(OiPr) → Mg(OiPr)⁻ + Cl", "ωB97M-V": 3.57, "PBE0-D3(BJ)": 3.45, "r²SCAN-D4": 3.59, "B2GP-PLYP-D3(BJ)": 3.57, "CCSD(T)": 3.52}, {"member": "e⁻ + ZnCl(OiPr) → Zn(OiPr)⁻ + Cl", "ωB97M-V": 2.77, "PBE0-D3(BJ)": 2.79, "r²SCAN-D4": 2.82, "B2GP-PLYP-D3(BJ)": 2.75, "CCSD(T)": 2.81}, {"member": "e⁻ + InCl(OiPr) → In(OiPr)⁻ + Cl", "ωB97M-V": 1.88, "PBE0-D3(BJ)": 1.86, "r²SCAN-D4": 1.94, "B2GP-PLYP-D3(BJ)": 1.8, "CCSD(T)": 1.75}, {"member": "e⁻ + SeCl(OiPr) → Se(OiPr)⁻ + Cl", "ωB97M-V": 0.82, "PBE0-D3(BJ)": 0.93, "r²SCAN-D4": 0.94, "B2GP-PLYP-D3(BJ)": 0.79, "CCSD(T)": 0.76}, {"member": "e⁻ + TeCl(OiPr) → Te(OiPr)⁻ + Cl", "ωB97M-V": 0.85, "PBE0-D3(BJ)": 0.94, "r²SCAN-D4": 0.96, "B2GP-PLYP-D3(BJ)": 0.86, "CCSD(T)": 0.82}], "agreement": {"margin": 0.05, "all methods": {"on_each_member's_sign": {"agree": 5, "disagree": 0}, "on_each_pair's_order": {"agree": 9, "disagree": 0, "too_close_to_tell": 1}}, "PBE0-D3(BJ) against ωB97M-V": {"on_each_member's_sign": {"agree": 5, "disagree": 0}, "on_each_pair's_order": {"agree": 9, "disagree": 0, "too_close_to_tell": 1}, "mean_difference": 0.016, "mean_absolute_difference_as_percent_of_the_mean_size": 3.6, "mean_absolute_difference_in_changes_between_members_as_percent_of_their_mean_size": 7.7}, "r²SCAN-D4 against ωB97M-V": {"on_each_member's_sign": {"agree": 5, "disagree": 0}, "on_each_pair's_order": {"agree": 9, "disagree": 0, "too_close_to_tell": 1}, "mean_difference": 0.072, "mean_absolute_difference_as_percent_of_the_mean_size": 3.6, "mean_absolute_difference_in_changes_between_members_as_percent_of_their_mean_size": 3.5}, "B2GP-PLYP-D3(BJ) against ωB97M-V": {"on_each_member's_sign": {"agree": 5, "disagree": 0}, "on_each_pair's_order": {"agree": 9, "disagree": 0, "too_close_to_tell": 1}, "mean_difference": -0.024, "mean_absolute_difference_as_percent_of_the_mean_size": 1.4, "mean_absolute_difference_in_changes_between_members_as_percent_of_their_mean_size": 2.8}, "CCSD(T) against ωB97M-V": {"on_each_member's_sign": {"agree": 5, "disagree": 0}, "on_each_pair's_order": {"agree": 9, "disagree": 0, "too_close_to_tell": 1}, "mean_difference": -0.046, "mean_absolute_difference_as_percent_of_the_mean_size": 3.1, "mean_absolute_difference_in_changes_between_members_as_percent_of_their_mean_size": 5.0}}}]}